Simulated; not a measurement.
{"formula": "Zr5Bi3N", "space_group": "P6_3/mcm", "property": "electric field gradients and quadrupole couplings", "method": {"name": "r²SCAN", "program": "dft", "known_error": "In our tests on 74 crystals, 83 quadrupole couplings of various elements lay typically 10% from the measured ones, and within 25% four times in five, though small ones can be far off."}, "notes": ["The gradients are for atoms at rest. Vzz is the tensor's principal value of largest size. A coupling is the size of eQVzz/h, for the isotope's tabulated quadrupole moment Q (Stone, IAEA, INDC(NDS)-0833, 2021, and for Bi arXiv:2503.19488). A site's number counts its element's sites in the structure's order. The gradients are calculated with harder PAW data than usual, which can change the gradients at elements other than Bi by about a tenth.", "Spin–orbit coupling is left out, which can move the gradients at and beside Bi. In our tests it moved some heavy elements' by next to nothing, and Bi's in Bi₂Se₃ by over half."], "caution": "Some of these results are doubtful; see the notes after them.", "structure": {"cell": {"a": 8.569, "c": 5.931}, "sites": [["Zr", "4d", "1/3", "2/3", 0], ["Zr", "6g", 0.2119, 0, 0.25], ["Bi", "6g", 0.597, 0, 0.25], ["N", "2b", 0, 0, 0]], "relaxed_in": "r²SCAN", "starting_structure": "a calculated one from the Alexandria database"}, "values": {"sites": {"Zr1": {"Vzz_1e21_V_per_m2": -3.16, "asymmetry": 0.0, "isotope": "91Zr", "quadrupole_coupling_size_MHz": 13.5, "highest_NQR_line_MHz": 4.04}, "Zr2": {"Vzz_1e21_V_per_m2": 1.77, "asymmetry": 0.69, "isotope": "91Zr", "quadrupole_coupling_size_MHz": 7.52, "highest_NQR_line_MHz": 2.09}, "Bi": {"Vzz_1e21_V_per_m2": -36.1, "asymmetry": 0.78, "Vzz_axis": "at right angles to c", "isotope": "209Bi", "quadrupole_coupling_size_MHz": 368, "highest_NQR_line_MHz": 58.2}, "N": {"Vzz_1e21_V_per_m2": -0.39, "asymmetry": 0.0, "isotope": "14N", "quadrupole_coupling_size_MHz": 0.194, "highest_NQR_line_MHz": 0.145}}}, "ground_state": {"method": "r²SCAN", "program": "dft", "energy_above_hull_meV_per_atom": 65, "magnetic_order": "none"}, "notes_on_the_results": {"notes": ["By Löwdin's projections, Bi's p orbital along the axis of Vzz holds 1.27 electrons, and the two across it 1.18 each on average. These counts move charge from anions to cations, so they compare only between sites with like neighbours, and to about 0.03 electron. In our tests an imbalance of under 0.2 electron followed the gradient poorly.", "At Zr1, Zr2 and N, a coarser mesh of k-points may change the gradient by up to a quarter, or by 0.04 × 10²¹ V/m² where it is small."]}, "run_times": {"this_property": ["r²SCAN single point with electric field gradients, 2 runs (18 atoms, 800 eV cutoff): 23 s (704 k-points) and 37 s (324 k-points) on 16 vCPUs.", "r²SCAN single point (18 atoms, 324 k-points): 19 s on 16 vCPUs (Intel Xeon).", "Together these used 21 vCPU-minutes."]}}